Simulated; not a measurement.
{"formula": "Cu5Cr2O2(PO4)4", "space_group": "C2/m", "property": "Bader charges", "method": {"name": "r²SCAN+U (U = 3 eV on Cu and 1 eV on Cr), with Bader's analysis of the density", "program": "our DFT code", "known_error": "In our tests on over 100 crystals, our DFT code's and VASP's mean charges of an element differed by 0.01 e in the median, and by about 0.3 e at most, in perchlorates, where our DFT code's match a calculation with all the electrons."}, "notes": ["Sites are numbered by element in the order of the structure's list, and are given only where an element's atoms differ by 0.05 e or more.", "A Bader charge is not an oxidation state: in a salt it's usually smaller, and in an alloy it also counts how the atoms share the space.", "Our own script averages the atoms' charges, and gives any maximum of the density on a bond between two like atoms of a non-metal or metalloid to those atoms.", "The remaining notes are on the crystal's structure and ground state.", "In our tests on ten oxides and oxychlorides of divalent Cu, the gap in r²SCAN with a U missed measured ones by 0.4 eV on average, and was from 1.0 too narrow to 0.4 too wide.", "r²SCAN+U can choose the wrong magnetic order, or give one to a crystal that really has none."], "caution": "The crystal's structure or ground state is in some doubt; see the notes after the results.", "values": {"mean_charges_e": {"Cu": 1.3, "Cr": 1.96, "P": 3.89, "O": -1.44}, "charges_of_unlike_sites_e": {"Cu1": 1.39, "Cu2": 1.27, "O1": -1.48, "O2": -1.44, "O3": -1.51, "O4": -1.52, "O5": -1.16, "O6": -1.46, "O7": -1.48}, "mean_basin_volumes_Å3": {"Cu": 10.4, "Cr": 7.5, "P": 2.8, "O": 13.3}}, "structure": {"cell": {"a": 12.978, "b": 6.354, "c": 8.293, "beta": 112.05}, "sites": [["Cu", "2a", 0, 0, 0], ["Cu", "8j", 0.1229, 0.2431, 0.7692], ["Cr", "4i", 0.3924, 0, 0.5287], ["P", "4i", 0.1268, 0, 0.4101], ["P", "4i", 0.3432, 0, 0.904], ["O", "4i", 0.0233, 0, 0.2383], ["O", "4i", 0.2144, 0, 0.861], ["O", "4i", 0.2318, 0, 0.3713], ["O", "4i", 0.3636, 0, 0.7374], ["O", "4i", 0.4448, 0, 0.3369], ["O", "8j", 0.1116, 0.2965, 0.9927], ["O", "8j", 0.1163, 0.1922, 0.5178]], "relaxed_in": "r²SCAN+U (U = 3 eV on Cu and 1 eV on Cr)", "starting_structure": "a calculated one from the Open Quantum Materials Database"}, "ground_state": {"method": "r²SCAN+U", "program": "our DFT code", "energy_above_hull_meV_per_atom": 0, "magnetic_order": "ferrimagnetic", "kind_of_order_is_decided_in_this_method": false}, "notes_on_the_results": {"notes": ["The remaining notes are on the crystal's structure and ground state.", "The magnetic order is undecided, since the lowest states are too close to rank with confidence.", "The gap depends on the order: in r²SCAN+U and on the same k-points, another state, with opposed spins and no net moment, has a gap that is 0.07 eV wider."]}, "run_times": {"this_property": ["Our DFT code, r²SCAN+U single point with Bader charges (29 atoms, 144 k-points, spin-polarised): 70 s on 16 vCPUs (AMD EPYC)."]}}